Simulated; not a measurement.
{"formula": "Ca11AlP9", "space_group": "Iba2", "property": "spin–orbit splittings at the band edges", "method": {"name": "r²SCAN with spin–orbit coupling", "program": "dft", "known_error": "In our tests on 11 semiconductors with no atom heavier than tellurium, r²SCAN's split-off energies were typically 5% under the measured ones (in Carrier and Wei, arXiv:cond-mat/0403409), while its gaps are usually too narrow, and its spin splittings have had only one test against measurement (Sakano et al., arXiv:1205.3005)."}, "notes": ["The bands, and so the gap, were made self-consistent with spin–orbit coupling, with no atom moved.", "Coordinates of k are in the reciprocal axes of the conventional cell.", "The remaining notes are on the crystal's structure and ground state.", "The gap in r²SCAN is typically 20 to 30% too narrow, by our tests."], "values": {"r²SCAN_gap_without_the_coupling_eV": 1.8, "r²SCAN_gap_with_the_coupling_eV": 1.79, "valence_top_at": "Γ", "conduction_bottom_at": "near k = (0, 0.58, 0)", "valence_spin_splitting_meV": 0, "valence_spin_splitting_coefficient_α_eV_Å": "under 0.05", "conduction_spin_splitting_meV": 1}, "structure": {"cell": {"a": 10.83, "b": 11.634, "c": 15.239}, "sites": [["Ca", "4a", 0, 0, 0], ["Ca", "8c", 0.0794, 0.277, 0.0242], ["Ca", "8c", 0.0947, 0.2752, 0.3395], ["Ca", "8c", 0.1559, 0.1815, 0.6798], ["Ca", "8c", 0.182, 0.4479, 0.5543], ["Ca", "8c", 0.1851, 0.4472, 0.8118], ["Al", "4a", 0, 0, 0.2805], ["P", "4b", 0, 0.5, 0.4314], ["P", "8c", 0.0298, 0.4072, 0.1844], ["P", "8c", 0.1283, 0.1133, 0.1818], ["P", "8c", 0.1353, 0.1307, 0.8633], ["P", "8c", 0.1716, 0.1791, 0.5011]], "relaxed_in": "r²SCAN", "starting_structure": "a guess, made by putting other elements into another crystal's structure, and relaxing or resizing it with learned potentials"}, "ground_state": {"method": "r²SCAN", "program": "dft", "energy_above_hull_meV_per_atom": 0, "magnetic_order": "none"}, "notes_on_the_results": {"notes": ["Without the coupling, neither edge is a threefold level that lies clear of the other bands, so no split-off energy is given.", "Spins at the valence edge: the band's two branches lie within 1 meV of each other. Near Γ they have no splitting that is linear in k, or one with a coefficient under 0.05 eV Å. The fit gives about 0.014, which is too small to be resolved here.", "Spins at the conduction edge: the band's two branches lie within 1 meV of each other. The edge is a valley away from the k-points at which time reversal makes them meet, so it has no linear coefficient."]}, "run_times": {"this_property": ["r²SCAN+SOC single point with band energies (42 atoms, 16 k-points, with a search for the band edges over many further k-points): 4.9 min on 16 vCPUs (Intel Xeon)."]}}